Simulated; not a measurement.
{"formula": "Ca2MnAlS5", "space_group": "Cmc2_1", "property": "orbital make-up of the electronic states", "method": {"name": "r²SCAN, with Löwdin's projections of the states", "program": "our DFT code", "known_error": "In our tests on 61 crystals, our DFT code and VASP agreed within 0.05 eV on a centre and 1 point on a share nine times in ten, but another choice of orbitals often changes a share by 10 to 60% of itself, and typically moves a centre by 0.1 eV, or by 0.3 for an early metal's d and 0.7 for a metal's p."}, "notes": ["Our DFT code projects the states on free atoms' orbitals, made orthogonal by Löwdin's method, and our own script averages over energy, so counts and shares are approximate.", "A shell's centre is the mean energy of the middle 80% of its filled states, over all its element's atoms, and its marks are the means around their 10% and 90% points. Its count includes its share of the bonds, so a formally empty shell has one too.", "Energies are from the valence-band top, and states are counted down to −12 eV, or −17 for Al 3p and S 3p. A shell may have gaps between its marks, so its centre is a mean and needn't be a level. Weight in a distant band can pull a mark far out, and the centre too.", "The shares of the highest filled and the lowest empty state are means over any states that are degenerate with them. Those within 0.3 eV can differ, since a flatter band nearby can outweigh that state.", "The rest of the states lies in shells that aren't named, such as most elements' outer s, or in no orbital, as between the atoms. Most metals' empty p shells aren't projected on, so their neighbours' counts and shares take in part of that weight.", "The empty d shell of Ca is projected on for the shares, and not for the counts.", "The d shell of Ca is wide enough to take in part of the neighbours' states, so its weight in the filled states can be too high.", "The remaining notes are on the crystal's structure and ground state.", "r²SCAN can choose the wrong magnetic order, or give one to a crystal that really has none."], "caution": "The crystal's structure or ground state is in some doubt; see the notes after the results.", "structure": {"cell": {"a": 3.684, "b": 17.119, "c": 11.858}, "sites": [["Ca", "4a", 0, 0.1007, 0], ["Ca", "4a", 0, 0.1214, 0.3436], ["Mn", "4a", 0, 0.2263, 0.6122], ["Al", "4a", 0, 0.4294, 0.2044], ["S", "4a", 0, 0.055, 0.5959], ["S", "4a", 0, 0.2718, 0.9777], ["S", "4a", 0, 0.2989, 0.2413], ["S", "4a", 0, 0.3655, 0.6635], ["S", "4a", 0, 0.4883, 0.3698]], "relaxed_in": "r²SCAN", "starting_structure": "a calculated one from the Alexandria database"}, "values": {"filled_shells": {"Mn 3d": {"electrons_per_atom": 5.3, "centre_eV": -3.22, "lower_mark_eV": -4.5, "upper_mark_eV": -1.4}, "Al 3p": {"electrons_per_atom": 1.7, "centre_eV": null, "lower_mark_eV": null, "upper_mark_eV": -2.7}, "S 3p": {"electrons_per_atom": 5.0, "centre_eV": -2.8, "lower_mark_eV": -4.9, "upper_mark_eV": -1.2}}, "shares_within_0.3_eV_of_the_valence_band_top_percent": {"S 3p": 64, "Mn 3d": 28, "Ca 3d": 4, "Al 3p": 1, "the rest": 4}, "shares_within_0.3_eV_of_the_conduction_band_bottom_percent": {"S 3p": 55, "Mn 3d": 35, "Ca 3d": 3, "Al 3p": 1, "the rest": 6}, "shares_of_the_highest_filled_state_percent": {"S 3p": 66, "Mn 3d": 26, "Ca 3d": 3, "the rest": 4}, "shares_of_the_lowest_empty_state_percent": {"S 3p": 52, "Mn 3d": 37, "Ca 3d": 3, "Al 3p": 1, "the rest": 6}}, "ground_state": {"method": "r²SCAN", "program": "our DFT code", "energy_above_hull_meV_per_atom": 69, "magnetic_order": "antiferromagnetic"}, "notes_on_the_results": {"notes": ["Part of Al 3p lies far down, among the s bands, which pull its lower mark down to −13.3 eV, and can pull its centre too, which comes out at −7.40 eV, so neither is given as a value.", "The remaining notes are on the crystal's structure and ground state.", "Against the structure on which the magnetic orders were first compared, the lowest one's relaxation strains the crystal by up to 2.8% and shifts atoms by up to 0.14 Å.", "Calculated moments can open a gap as narrow as this crystal's in one that is really a metal, as r²SCAN's do in TaSe₂, though a real gap may also be wider."]}, "run_times": {"this_property": ["Our DFT code, r²SCAN single point with density of states, 2 runs (36 atoms, 48 k-points, 280-point k-mesh for the density of states, spin-polarised): 3.1 to 4.5 min each on 16 vCPUs (AMD EPYC).", "Of these, the runs added for the analysis of the shells (methods run: r²SCAN) used 73 vCPU-minutes.", "Of these, the runs added for the analysis of the band edges (methods run: r²SCAN) used 50 vCPU-minutes.", "A calculation may also rest on runs that weren't added for it."]}}